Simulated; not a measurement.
{"formula": "CuSi2P3", "space_group": "Cc", "property": "band gap", "method": {"name": "HSE06, without phonons or spin–orbit coupling, but for the values that name the coupling", "program": "dft", "known_error": "In our tests on 80 compounds of Cu or Ag, HSE06 missed the measured gap by 0.35 eV on average, and was usually too narrow."}, "notes": ["Coordinates of k are in the reciprocal axes of the conventional cell."], "structure": {"cell": {"a": 6.383, "b": 11.104, "c": 6.389, "beta": 109.06}, "sites": [["Cu", "4a", 0, 0.0859, 0], ["Si", "4a", 0.0054, 0.249, 0.4969], ["Si", "4a", 0.4834, 0.0824, 0.4958], ["P", "4a", 0.1176, 0.0832, 0.3728], ["P", "4a", 0.1245, 0.2527, 0.8769], ["P", "4a", 0.1267, 0.4183, 0.3739]], "relaxed_in": "r²SCAN", "starting_structure": "a calculated one from the Alexandria database"}, "values": {"band_gap_eV": 0.98, "gap_type": "direct", "valence_top_at": "zone-boundary point k = (0, 1, 0)", "conduction_bottom_at": "zone-boundary point k = (0, 1, 0)", "least_direct_gap_eV": 0.98, "band_gap_with_spin_orbit_eV": 0.98}, "ground_state": {"method": "r²SCAN", "program": "dft", "energy_above_hull_meV_per_atom": 0, "band_gap_eV": 0.52, "magnetic_order": "none"}, "notes_on_the_results": {"notes": ["Spin–orbit coupling doesn't change the gap in r²SCAN on this structure, and so is taken not to change HSE06's."]}, "run_times": {"this_property": ["HSE06 single point with band energies (12 atoms, 80 k-points, bands at 4 k-points): 1.9 min on 16 vCPUs (AMD EPYC).", "r²SCAN+SOC single point with band energies (12 atoms, 80 k-points, with a search for the band edges): 4.7 min on 16 vCPUs (AMD EPYC).", "Together these used 1.8 vCPU-hours.", "Of these, the runs added for a study of the band edges with spin–orbit coupling used 74 vCPU-minutes."]}}